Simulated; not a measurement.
{"title": "BH₃(g) → BH₂* + H*, at facing atoms of two dimer rows (bare Si and bare Si) on Si(001)-2×1", "sort": "dissociative adsorption", "process": "epitaxy on Si from the vapour, or its doping, pretreatment or contamination", "equation": "BH₃(g) → BH₂* + H*", "surface": "Si(001)-2×1: rows of dimers, eight to a cell. It is clean. The site is facing atoms of two dimer rows (Si and Si), which are bare. In the equation, * marks a group on the surface.", "molecules": ["borane"], "series": [{"series": "dissociative adsorption, as the site changes (reaction: BH₃(g) → BH₂* + H*; crystal: Si; face: (001)-2×1; cover of the other sites: none)", "what_changes": "the site", "here": "at facing atoms of two dimer rows (bare Si and bare Si)"}, {"series": "dissociative adsorption, as the reaction changes (crystal: Si; face: (001)-2×1; cover of the other sites: none; at facing atoms of two dimer rows (bare Si and bare Si))", "what_changes": "the reaction", "here": "BH₃(g) → BH₂* + H*"}], "method": {"slab": "The slab has 7 atomic layers, and was built at the bulk's r²SCAN+rVV10 lattice constants. Its lowest two layers are held, as is the underside's ending of H. The top's reconstruction and cover were chosen, and weren't tested against others. For this record DFT relaxed all but the 64 held atoms of the slab's 144 (Si₁₁₂H₃₂), in a periodic cell of 15.37 by 15.37 Å at 90° (2.36 nm²) that is 25 Å high.", "dft": "Plane-wave PAW DFT in our DFT code, with a cutoff of 510 eV (around which the plane waves fade out), the single k-point (0.25, 0.25), Gaussian smearing of 0.02 eV and a dipole correction. Each gas is one molecule in a box, at the same cutoff. Structures were converged on r²SCAN+rVV10's own forces, to 0.03 eV/Å unless a doubt says otherwise, by our optimiser, in which a learned potential only chooses the next point. Each energy is then a single point with a search for lower electronic states, magnetic ones included. The values in HSE06-D3(BJ), rev-vdW-DF2 and RPBE are such single points on r²SCAN+rVV10's structures, and not those methods' own minima or saddles. RPBE has no dispersion term, so can put a state that dispersion binds, as it does a large adsorbed molecule, far too high.", "search": "Paths were searched with the potential PET-MAD (PET-MAD-S 1.6, learned from r²SCAN without spin), with D3(BJ) added. From 2 choices of reacting atoms it relaxed 100 poses with the bonds half made, tried to climb from 6 of them to saddles, and drove the bonds from 10 other starts, and found 16 paths, repeats included. One of the lowest paths was then tried in DFT. Each saddle has a negative curvature in DFT, and was followed down on both sides. A lower path, or another reaction altogether, may exist. Any barrier between the gas and the path's start wasn't searched for in DFT.", "zero_point_terms": "They are harmonic, from the vibrations of 12 atoms at and around the reacting bonds, with all the others held. Each is for r²SCAN+rVV10's own states, and needn't suit a method whose value is between others.", "warnings": "The optimiser's points go through the program's interface for dynamics, which can warn of a trajectory's energy whenever the search jumps to an unrelated structure. A real change of electronic state at a given structure shows against its single point, and is then listed as a doubt."}, "known_errors": ["This sort of step missed our check against measurements. Against 3 measured activation energies of hydrides' and HCl's sticking on Si(001) and Ge(001), with zero-point terms added and the lowest of our mechanisms for each, r²SCAN+rVV10 was off by 0.33 eV on average (98% of their mean size), and too low in each. On the same structures the error was 0.26 eV (77%) in HSE06-D3(BJ), 0.21 eV (62%) in rev-vdW-DF2, 0.19 eV (57%) in RPBE. An apparent activation energy of sticking is only a rough measure of the saddle's energy from the gas.", "In 94 random steps of this kind, a second search with two to four times the tries found a path more than 0.1 eV lower, or one with no barrier, in 6, where barriers averaged 1.0 eV. Six slower ones hadn't ended, and neither search can find a mechanism that wasn't among its routes.", "On our structures, mostly of non-metals, VASP's single points repeated 133 of r²SCAN+rVV10's barriers to 0.008 eV on average (1% of their mean size), and 159 reaction energies to 0.012 eV (1%). A finer k-mesh moved such values by under 0.01 eV on average (under 1%), and by 0.17 eV at most.", "Energies are electronic ones, extrapolated to no smearing, with no zero-point, thermal or entropy terms and no spin–orbit coupling. They hold for this slab and coverage, and the slab's size wasn't varied for this case."], "doubts": ["Some of these results are doubtful; see the notes after them."], "reacting_bonds": {"site_and_mechanism": "BH₂ goes to a surface Si atom and H to the other", "bonds_to_form": ["B145–Si11", "H146–Si10"], "bonds_to_break": ["B145–H146"]}, "outcome": "One saddle was found on the path.", "values": [{"quantity": "barrier"}, {"quantity": "saddle's energy from the gas", "definition": "The energy of the saddle less that of the reactants apart. It's negative where the saddle lies below the gas's level.", "eV": {"r²SCAN+rVV10": -0.75, "HSE06-D3(BJ)": -0.64, "rev-vdW-DF2": -0.75, "RPBE": -0.35}, "agreement": "The slab's 3 methods with dispersion agree on the sign, and span 0.11 eV, or 15% of r²SCAN+rVV10's value. RPBE, without dispersion, has the same sign as r²SCAN+rVV10.", "zero_point_term_to_add_eV": {"r²SCAN+rVV10": -0.01}}, {"quantity": "reverse barrier"}, {"quantity": "adsorption energy"}, {"quantity": "reaction energy", "definition": "The energy of the path's end less that of the reactants apart. It's negative where the step releases energy. The product is the minimum in which this path ends, and may not be the lowest.", "eV": {"r²SCAN+rVV10": -2.58, "HSE06-D3(BJ)": -2.34, "rev-vdW-DF2": -2.18, "RPBE": -1.83}, "agreement": "The slab's 3 methods with dispersion agree on the sign, and span 0.40 eV, or 16% of r²SCAN+rVV10's value. RPBE, without dispersion, has the same sign as r²SCAN+rVV10.", "zero_point_term_to_add_eV": {"r²SCAN+rVV10": 0.07}}], "notes": ["A separate search over sites and conformers found no product of this equation alone that lies more than 0.05 eV below this path's.", "HSE06-D3(BJ)'s values are less sure, since the program warned of the surface before the step, the saddle, the path's end and the adsorbed complex (dispersion reference change)."], "states": {"about": "All of these are r²SCAN+rVV10's, unless a key names another method. An atom's number is its place in the cell, and a bonded neighbour is any atom within about 1.3 times the sum of the covalent radii, which at a saddle can be a mere contact. Energies count from the surface before the step, with any arriving gas far away. An imaginary wavenumber is from DFT's curvature along a direction that the optimiser's model gave, so its size is a lower limit. Stiff vibrations are the harmonic ones above 1300 cm⁻¹, of the atoms around the reacting bonds alone. Bader's charges are left out where their basins were doubtful, and on a slab with covalent bonds between like atoms, where their signs can mislead. Löwdin's are on another scale, and are too positive by the electrons that their orbitals miss, as their mean shows. Atoms' moments are Hirshfeld's. A slab's gap and edges are those of the whole thin slab at its k-points, surface states and underside included, so they aren't the material's own. Those points omit Γ, so they can overstate even the slab's gap, and serve only to compare states. Where a molecule has no bound empty level, its LUMO is a state of its box. The dipole is the whole cell's, and is positive where its positive end is on top.", "in_order": [{"state": "the surface before the step", "is": "a minimum", "bonded_neighbours_Å": {"Si10": "Si22 2.33, Si26 2.33, Si9 2.34", "Si11": "Si12 2.34, Si23 2.39, Si27 2.39"}, "loewdin_charges_e": {"Si10": 0.24, "Si11": -0.12, "mean of all atoms": 0.04}, "gap_eV": {"r²SCAN+rVV10": 0.58, "HSE06-D3(BJ)": 0.96}, "band_edges_from_the_vacuum_eV": {"r²SCAN+rVV10": {"highest_filled": -5.34, "lowest_empty": -4.76}, "HSE06-D3(BJ)": {"highest_filled": -5.51, "lowest_empty": -4.55}}, "dipole_e_Å": -0.33}, {"state": "the arriving gas", "is": "a molecule of BH₃", "lengths_Å": {"B145–H146": 1.19}, "stiff_vibrations_per_cm": [2560, 2691, 2692], "bonded_neighbours_Å": {"B145": "H147 1.19, H148 1.19, H146 1.19", "H146": "B145 1.19"}, "loewdin_charges_e": {"B145": 0.02, "H146": 0.06, "mean of all atoms": 0.05}, "homo_lumo_gap_eV": {"r²SCAN+rVV10": 6.27, "HSE06-D3(BJ)": 7.17}}, {"state": "the adsorbed complex", "is": "a minimum off the path, the lowest that was found with the gas whole, which may lie at another site", "energy_eV": -2.19, "lengths_Å": {"B145–H146": 1.42, "B145–Si11": 2.03, "H146–Si12": 1.61}, "stiff_vibrations_per_cm": [1317, 1712, 2536, 2628], "bonded_neighbours_Å": {"Si11": "B145 2.03, Si27 2.34, Si23 2.34, Si12 2.36", "Si12": "H146 1.61, B145 2.28, Si28 2.35, Si24 2.35, Si11 2.36", "B145": "H147 1.20, H148 1.20, H146 1.42, Si11 2.03, Si12 2.28", "H146": "B145 1.42, Si12 1.61"}, "loewdin_charges_e": {"Si11": 0.16, "Si12": 0.3, "B145": -0.47, "H146": 0.09, "mean of all atoms": 0.04}, "gap_eV": {"r²SCAN+rVV10": 0.63, "HSE06-D3(BJ)": 1.02}, "dipole_e_Å": -0.37, "other_bonds_since_the_reactants": "Si12–B145 and Si12–H146 formed"}, {"state": "the path's start", "is": "a minimum", "energy_eV": -1.35, "lengths_Å": {"B145–Si11": 2.01, "H146–Si10": 4.25, "B145–H146": 1.22}}, {"state": "the saddle", "is": "a saddle", "energy_eV": -0.75, "lengths_Å": {"B145–Si11": 2.1, "H146–Si10": 1.68, "B145–H146": 1.66}, "angles_deg": {"H146–B145–Si11": 113, "B145–H146–Si10": 168}, "imaginary_wavenumber_per_cm": 359, "stiff_vibrations_per_cm": [1321, 2550, 2655], "bonded_neighbours_Å": {"Si10": "H146 1.68, Si22 2.33, Si26 2.33, Si9 2.64", "Si11": "B145 2.10, Si27 2.34, Si23 2.34, Si12 2.53", "B145": "H148 1.19, H147 1.19, Si11 2.10", "H146": "Si10 1.68"}, "loewdin_charges_e": {"Si10": 0.23, "Si11": 0.2, "B145": -0.31, "H146": -0.04, "mean of all atoms": 0.04}, "gap_eV": {"r²SCAN+rVV10": 0.3, "HSE06-D3(BJ)": 0.63}, "dipole_e_Å": -0.33}, {"state": "the path's end", "is": "a minimum", "energy_eV": -2.58, "lengths_Å": {"B145–Si11": 2.01, "H146–Si10": 1.49, "B145–H146": 6.0}, "stiff_vibrations_per_cm": [2164, 2491, 2593], "bonded_neighbours_Å": {"Si10": "H146 1.49, Si22 2.36, Si26 2.36, Si9 2.40", "Si11": "B145 2.01, Si27 2.34, Si23 2.34, Si12 2.65", "B145": "H147 1.20, H148 1.20, Si11 2.01, Si12 2.01", "H146": "Si10 1.49"}, "loewdin_charges_e": {"Si10": 0.16, "Si11": 0.32, "B145": -0.64, "H146": -0.04, "mean of all atoms": 0.04}, "moments_muB": {"cell": 0.0, "Si9": -0.57, "Si11": 0.24, "Si12": 0.23}, "gap_eV": {"r²SCAN+rVV10": 0.5, "HSE06-D3(BJ)": 0.79}, "dipole_e_Å": -0.4, "other_bonds_since_the_reactants": "Si12–B145 formed"}]}, "structures": {"about": "Positions in Å of the reacting groups and the atoms that hold them, with the vacuum along +z. The slab is periodic in its plane, so two bonded atoms may be printed a cell apart. The minima and saddles are r²SCAN+rVV10's.", "the path's start": "Si9 0.63 7.69 15.27; Si10 2.86 7.69 14.55; Si11 8.32 7.69 15.20; Si12 10.62 7.69 14.56; Si22 3.73 5.66 13.81; Si23 7.77 5.85 13.79; Si26 3.73 9.72 13.81; Si27 7.77 9.52 13.79; B145 7.62 7.69 17.09; H146 6.42 7.68 16.87; H147 8.04 6.66 17.57; H148 8.03 8.72 17.57", "the saddle": "Si9 0.91 7.69 15.46; Si10 3.49 7.69 14.86; Si11 7.91 7.69 15.03; Si12 10.42 7.69 14.74; Si22 3.77 5.67 13.73; Si23 7.71 5.79 13.66; Si26 3.77 9.70 13.73; Si27 7.71 9.58 13.66; B145 6.39 7.69 16.48; H146 4.87 7.69 15.82; H147 6.22 6.65 17.04; H148 6.23 8.73 17.03", "the path's end": "Si9 0.80 7.69 14.95; Si10 3.20 7.69 14.98; Si11 8.34 7.69 15.03; Si12 10.99 7.69 14.97; Si22 3.73 5.71 13.80; Si23 7.77 5.80 13.77; Si26 3.73 9.67 13.80; Si27 7.77 9.57 13.77; B145 9.69 7.69 16.50; H146 3.69 7.69 16.38; H147 9.68 6.63 17.08; H148 9.68 8.74 17.08"}, "notes_on_the_results": {"doubts": ["The path's start lies 0.84 eV above the adsorbed complex. No path up to it was converged, so a higher saddle may lie there. Or a much easier way may start from that complex.", "A lower electronic state turned up at the path's end, and was relaxed there. The path itself was followed in a higher one."]}, "run_times": ["relaxations with the learned potential PET-MAD and D3(BJ) (144 atoms): 34 s on 8 vCPUs (AMD EPYC).", "r²SCAN+rVV10 relaxation in our DFT code, with the learned potential PET-MAD choosing the steps, 12 runs (144 to 148 atoms): 44 to 821 s each on 16 vCPUs (AMD EPYC, Intel Xeon).", "r²SCAN+rVV10 single point in our DFT code, with a search for lower electronic states, 15 runs (144 to 148 atoms): 110 to 1,731 s each on 16 vCPUs (AMD EPYC, AMD EPYC 9755, Intel Xeon).", "search for the step's paths with the learned potential PET-MAD and D3(BJ) (148 atoms): 1,808 s on 16 vCPUs (Intel Xeon).", "r²SCAN+rVV10 relaxation of a molecule in our DFT code, with the learned potential PET-MAD choosing the steps (4 atoms): 18 s on 8 vCPUs (AMD EPYC).", "r²SCAN+rVV10 single point of a molecule in our DFT code, with a search for lower electronic states (4 atoms): 20 s on 8 vCPUs (AMD EPYC).", "r²SCAN+rVV10 search for saddles and their ends in our DFT code, with the learned potential PET-MAD choosing the steps (148 atoms): 859 s on 16 vCPUs (AMD EPYC).", "search for the lowest product with the learned potential PET-MAD and D3(BJ) (148 atoms): 498 s on 16 vCPUs (AMD EPYC).", "rev-vdW-DF2 single point of a molecule in our DFT code, with a search for lower electronic states (4 atoms): 9 s on 8 vCPUs (AMD EPYC).", "RPBE single point of a molecule in our DFT code, with a search for lower electronic states (4 atoms): 6 s on 8 vCPUs (AMD EPYC).", "HSE06-D3(BJ) single point of a molecule in our DFT code, with a search for lower electronic states (4 atoms): 12 s on 8 vCPUs (AMD EPYC).", "rev-vdW-DF2 single point in our DFT code, with a search for lower electronic states (144 atoms): 54 s on 16 vCPUs (AMD EPYC).", "RPBE single point in our DFT code, with a search for lower electronic states (144 atoms): 43 s on 16 vCPUs (AMD EPYC).", "HSE06-D3(BJ) single point in our DFT code, with a search for lower electronic states (144 atoms): 22 s on one H200.", "rev-vdW-DF2 single points on 3 structures in our DFT code, with a search for lower electronic states (148 atoms): 468 s on 16 vCPUs (AMD EPYC).", "RPBE single points on 3 structures in our DFT code, with a search for lower electronic states (148 atoms): 193 s on 16 vCPUs (AMD EPYC).", "HSE06-D3(BJ) single points on 3 structures in our DFT code, with a search for lower electronic states (148 atoms): 81 s on one H100.", "r²SCAN+rVV10 force constants by finite differences in our DFT code, 4 runs (144 to 148 atoms): 545 to 5,583 s each on 16 vCPUs (AMD EPYC, Intel Xeon).", "r²SCAN+rVV10 force constants by finite differences in our DFT code (4 atoms): 39 s on 8 vCPUs (AMD EPYC)."]}